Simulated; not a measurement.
{"series": "interstitial F in a stack of amorphous HfO₂ on amorphous InGaZn₄O₇, by its depth at interface 1, amorphous InGaZn₄O₇ under amorphous HfO₂", "what_changes": "its depth, and with it the local bonds and strain, and the potential of any built-in field, which in a glass is an accident of this small cell", "about": "These values are gathered from the members' own records, and the series may have further members that aren't given here. A pair of members is compared in the methods that have both. The methods disagree on it if two put it in opposite orders, each by more than any stated margin, and it's otherwise too close to tell if one is within that margin. Signs are counted likewise. A percentage is null where the mean size is within the margin. Agreement between methods doesn't show that they're right.", "quantities": [{"quantity": "the formation energy of charge −1, in eV, with atoms exchanged with their elements and the Fermi level at the valence edge of amorphous InGaZn₄O₇", "methods_and_checks": ["Plane-wave PAW DFT, with waves that fade out about a cutoff of 510 eV and end at 561, the one k-point (¼, ¼, ¼) and 0.01 eV of Gaussian smearing. The meta-GGA r²SCAN and the screened hybrid HSE06 each relaxed all the atoms, at a fixed lattice. Each cell is a periodic stack of 200 to 350 atoms or so, and a charge's images are corrected for in a model of layered dielectrics. Each charge has the lowest form that a search found near that site with the charge kept at the defect. Where a level lies outside the stack's gap, one of its charges is only metastable, and may lie several eV over a form that gives its carrier to the bands. A layer's band edges are calculated apart, in the same functional on a k-mesh, and lined up by the potential at its inner atoms. They are the bulk material's, and lack a thin layer's confinement, though a monolayer's are those of the lone sheet. A crystal's have r²SCAN's shift from spin–orbit coupling, which nothing else has, and a glass's lie in the tails of its bands. Against 10 measured levels of dangling bonds at Si and SiC under SiO₂, HSE06 was 0.58 eV off on average (28% of the gap). That failed our check, as it did no better between like cases than predicting no change. On Si its +1/0 levels were on average 0.31 eV too low (28%), and its 0/−1 levels 0.13 eV too high (12%). On SiC those of a C adatom over a second-layer C, which may not be the measured centre, were 2.01 eV too high (62%). Against 46 measured levels of main-group defects in bulk crystals, placed in the middle of such stacks' channels, HSE06 gave a value for 43, and was 0.13 eV off on average (7% of the gap). That missed our marks, but beat predicting no change between like cases. Against 24 measured levels of transition metals placed likewise, HSE06 was 0.18 eV off on average (13% of the gap). That passed our check. Against 9 measured levels in insulators, which are less surely assigned, HSE06 gave a value for 7, and was 0.54 eV off on average (8% of the insulator's calculated gap), mostly too low. That missed our marks, but beat predicting no change between like cases. Against 36 measured valence offsets at insulators, HSE06 was 0.73 eV off on average (36% of their size), mostly too low. That missed our marks, but beat predicting no change between like cases. HSE06's isotropic hyperfine couplings were a median of 22% from 9 measured ones. That missed our marks, but beat predicting no change between like cases."], "members": [{"member": "6.1 Å into the amorphous InGaZn₄O₇ from interface 1, amorphous InGaZn₄O₇ under amorphous HfO₂ (started beside O86)", "HSE06": -0.14, "HISS": 0.19, "r²SCAN": -1.33}, {"member": "3.3 Å into the amorphous InGaZn₄O₇ from interface 1, amorphous InGaZn₄O₇ under amorphous HfO₂ (started beside O142)", "note": "In HSE06's charge −1 the stack has rebonded well beyond the defect, and an atom over 5 Å away has moved by over 1 Å. Its energy and levels include that rearrangement. In HSE06's charge −1 the atoms that have moved or rebonded reach nearly or right across the cell, so that form may need its own periodic images. ", "HSE06": -0.08, "HISS": 0.11, "r²SCAN": -1.2}, {"member": "1.9 Å into the amorphous InGaZn₄O₇ from interface 1, amorphous InGaZn₄O₇ under amorphous HfO₂ (started beside O84)", "note": "In HSE06 these atoms have left their sites in the clean stack, by up to 2.1 Å: in charge −1, O68 and O97. The energies and levels of such a charge include that rearrangement. In HSE06's charge −1 the stack has rebonded well beyond the defect, and an atom over 5 Å away has moved by over 1 Å. Its energy and levels include that rearrangement. In HSE06's charge −1 the added atom has pushed one of the stack's own over 2 Å away. The place given is the added atom's, and the trap may lie several Å from it.", "HSE06": 0.03, "HISS": 0.23, "r²SCAN": -1.07}, {"member": "0.0 Å into the amorphous InGaZn₄O₇ from interface 1, amorphous InGaZn₄O₇ under amorphous HfO₂ (started beside O236)", "note": "In HSE06 these atoms have left their sites in the clean stack, by up to 1.7 Å: in charge −1, O236. The energies and levels of such a charge include that rearrangement.", "HSE06": -0.06, "HISS": 0.24, "r²SCAN": -1.2}, {"member": "2.5 Å into the amorphous HfO₂ from interface 1, amorphous InGaZn₄O₇ under amorphous HfO₂ (started beside O238)", "note": "In HSE06 these atoms have left their sites in the clean stack, by up to 2.4 Å: in charge +1, O238. The energies and levels of such a charge include that rearrangement. In HSE06's charge +1 the stack's own anions have bonded to each other (O238–O245), which takes two holes. A level that makes such a bond may be the stack's own, and the search reaches it beside only some defects. In HSE06's charge +1 the added atom has pushed one of the stack's own over 2 Å away. The place given is the added atom's, and the trap may lie several Å from it.", "HSE06": -0.34, "HISS": 0.02, "r²SCAN": -1.41}, {"member": "5.2 Å into the amorphous HfO₂ from interface 1, amorphous InGaZn₄O₇ under amorphous HfO₂ (started beside O96)", "note": "In HSE06 these atoms have left their sites in the clean stack, by up to 2.3 Å: in charge +1 and 0, O80. The energies and levels of such a charge include that rearrangement. In HSE06's charge +1 the stack's own anions have bonded to each other (O80–O251), which takes two holes. A level that makes such a bond may be the stack's own, and the search reaches it beside only some defects. In HSE06's charge +1 the added atom has pushed one of the stack's own over 2 Å away. The place given is the added atom's, and the trap may lie several Å from it.", "HSE06": -0.12, "HISS": 0.26, "r²SCAN": -1.24}], "agreement": {"margin": 0.05, "all methods": {"on_each_member's_sign": {"agree": 0, "disagree": 5, "too_close_to_tell": 1}, "on_each_pair's_order": {"agree": 6, "disagree": 1, "too_close_to_tell": 8}}, "HISS against HSE06": {"on_each_member's_sign": {"agree": 0, "disagree": 4, "too_close_to_tell": 2}, "on_each_pair's_order": {"agree": 6, "disagree": 1, "too_close_to_tell": 8}, "mean_difference": 0.293, "mean_absolute_difference_as_percent_of_the_mean_size": 228.6, "mean_absolute_difference_in_changes_between_members_as_percent_of_their_mean_size": 68.5}, "r²SCAN against HSE06": {"on_each_member's_sign": {"agree": 5, "disagree": 0, "too_close_to_tell": 1}, "on_each_pair's_order": {"agree": 11, "disagree": 0, "too_close_to_tell": 4}, "mean_difference": -1.12, "mean_absolute_difference_as_percent_of_the_mean_size": 875.3, "mean_absolute_difference_in_changes_between_members_as_percent_of_their_mean_size": 33.8}}}, {"quantity": "the formation energy of charge +1, in eV, with atoms exchanged with their elements and the Fermi level at the valence edge of amorphous InGaZn₄O₇", "methods_and_checks": ["Plane-wave PAW DFT, with waves that fade out about a cutoff of 510 eV and end at 561, the one k-point (¼, ¼, ¼) and 0.01 eV of Gaussian smearing. The meta-GGA r²SCAN and the screened hybrid HSE06 each relaxed all the atoms, at a fixed lattice. Each cell is a periodic stack of 200 to 350 atoms or so, and a charge's images are corrected for in a model of layered dielectrics. Each charge has the lowest form that a search found near that site with the charge kept at the defect. Where a level lies outside the stack's gap, one of its charges is only metastable, and may lie several eV over a form that gives its carrier to the bands. A layer's band edges are calculated apart, in the same functional on a k-mesh, and lined up by the potential at its inner atoms. They are the bulk material's, and lack a thin layer's confinement, though a monolayer's are those of the lone sheet. A crystal's have r²SCAN's shift from spin–orbit coupling, which nothing else has, and a glass's lie in the tails of its bands. Against 10 measured levels of dangling bonds at Si and SiC under SiO₂, HSE06 was 0.58 eV off on average (28% of the gap). That failed our check, as it did no better between like cases than predicting no change. On Si its +1/0 levels were on average 0.31 eV too low (28%), and its 0/−1 levels 0.13 eV too high (12%). On SiC those of a C adatom over a second-layer C, which may not be the measured centre, were 2.01 eV too high (62%). Against 46 measured levels of main-group defects in bulk crystals, placed in the middle of such stacks' channels, HSE06 gave a value for 43, and was 0.13 eV off on average (7% of the gap). That missed our marks, but beat predicting no change between like cases. Against 24 measured levels of transition metals placed likewise, HSE06 was 0.18 eV off on average (13% of the gap). That passed our check. Against 9 measured levels in insulators, which are less surely assigned, HSE06 gave a value for 7, and was 0.54 eV off on average (8% of the insulator's calculated gap), mostly too low. That missed our marks, but beat predicting no change between like cases. Against 36 measured valence offsets at insulators, HSE06 was 0.73 eV off on average (36% of their size), mostly too low. That missed our marks, but beat predicting no change between like cases. HSE06's isotropic hyperfine couplings were a median of 22% from 9 measured ones. That missed our marks, but beat predicting no change between like cases."], "members": [{"member": "1.9 Å into the amorphous HfO₂ from interface 1, amorphous InGaZn₄O₇ under amorphous HfO₂ (started beside O238)", "note": "In HSE06 these atoms have left their sites in the clean stack, by up to 2.4 Å: in charge +1, O238. The energies and levels of such a charge include that rearrangement. In HSE06's charge +1 the stack's own anions have bonded to each other (O238–O245), which takes two holes. A level that makes such a bond may be the stack's own, and the search reaches it beside only some defects. In HSE06's charge +1 the added atom has pushed one of the stack's own over 2 Å away. The place given is the added atom's, and the trap may lie several Å from it.", "HSE06": -2.96, "HISS": -3.69, "r²SCAN": -2.22}, {"member": "3.9 Å into the amorphous HfO₂ from interface 1, amorphous InGaZn₄O₇ under amorphous HfO₂ (started beside O96)", "note": "In HSE06 these atoms have left their sites in the clean stack, by up to 2.3 Å: in charge +1 and 0, O80. The energies and levels of such a charge include that rearrangement. In HSE06's charge +1 the stack's own anions have bonded to each other (O80–O251), which takes two holes. A level that makes such a bond may be the stack's own, and the search reaches it beside only some defects. In HSE06's charge +1 the added atom has pushed one of the stack's own over 2 Å away. The place given is the added atom's, and the trap may lie several Å from it.", "HSE06": -3.18, "HISS": -3.82, "r²SCAN": -2.43}], "agreement": {"margin": 0.05, "all methods": {"on_each_member's_sign": {"agree": 2, "disagree": 0}, "on_each_pair's_order": {"agree": 1, "disagree": 0}}, "HISS against HSE06": {"on_each_member's_sign": {"agree": 2, "disagree": 0}, "on_each_pair's_order": {"agree": 1, "disagree": 0}, "mean_difference": -0.685, "mean_absolute_difference_as_percent_of_the_mean_size": 22.3, "mean_absolute_difference_in_changes_between_members_as_percent_of_their_mean_size": 40.9}, "r²SCAN against HSE06": {"on_each_member's_sign": {"agree": 2, "disagree": 0}, "on_each_pair's_order": {"agree": 1, "disagree": 0}, "mean_difference": 0.745, "mean_absolute_difference_as_percent_of_the_mean_size": 24.3, "mean_absolute_difference_in_changes_between_members_as_percent_of_their_mean_size": 4.5}}}, {"quantity": "the level +1/−1, in eV over the valence edge of amorphous InGaZn₄O₇", "methods_and_checks": ["Plane-wave PAW DFT, with waves that fade out about a cutoff of 510 eV and end at 561, the one k-point (¼, ¼, ¼) and 0.01 eV of Gaussian smearing. The meta-GGA r²SCAN and the screened hybrid HSE06 each relaxed all the atoms, at a fixed lattice. Each cell is a periodic stack of 200 to 350 atoms or so, and a charge's images are corrected for in a model of layered dielectrics. Each charge has the lowest form that a search found near that site with the charge kept at the defect. Where a level lies outside the stack's gap, one of its charges is only metastable, and may lie several eV over a form that gives its carrier to the bands. A layer's band edges are calculated apart, in the same functional on a k-mesh, and lined up by the potential at its inner atoms. They are the bulk material's, and lack a thin layer's confinement, though a monolayer's are those of the lone sheet. A crystal's have r²SCAN's shift from spin–orbit coupling, which nothing else has, and a glass's lie in the tails of its bands. Against 10 measured levels of dangling bonds at Si and SiC under SiO₂, HSE06 was 0.58 eV off on average (28% of the gap). That failed our check, as it did no better between like cases than predicting no change. On Si its +1/0 levels were on average 0.31 eV too low (28%), and its 0/−1 levels 0.13 eV too high (12%). On SiC those of a C adatom over a second-layer C, which may not be the measured centre, were 2.01 eV too high (62%). Against 46 measured levels of main-group defects in bulk crystals, placed in the middle of such stacks' channels, HSE06 gave a value for 43, and was 0.13 eV off on average (7% of the gap). That missed our marks, but beat predicting no change between like cases. Against 24 measured levels of transition metals placed likewise, HSE06 was 0.18 eV off on average (13% of the gap). That passed our check. Against 9 measured levels in insulators, which are less surely assigned, HSE06 gave a value for 7, and was 0.54 eV off on average (8% of the insulator's calculated gap), mostly too low. That missed our marks, but beat predicting no change between like cases. Against 36 measured valence offsets at insulators, HSE06 was 0.73 eV off on average (36% of their size), mostly too low. That missed our marks, but beat predicting no change between like cases. HSE06's isotropic hyperfine couplings were a median of 22% from 9 measured ones. That missed our marks, but beat predicting no change between like cases."], "members": [{"member": "in charge +1, 1.9 Å into the amorphous HfO₂ from interface 1, amorphous InGaZn₄O₇ under amorphous HfO₂; in charge −1, 2.5 Å into the amorphous HfO₂ from interface 1, amorphous InGaZn₄O₇ under amorphous HfO₂ (started beside O238)", "note": "In HSE06 these atoms have left their sites in the clean stack, by up to 2.4 Å: in charge +1, O238. The energies and levels of such a charge include that rearrangement. In HSE06's charge +1 the stack's own anions have bonded to each other (O238–O245), which takes two holes. A level that makes such a bond may be the stack's own, and the search reaches it beside only some defects. In HSE06's charge +1 the added atom has pushed one of the stack's own over 2 Å away. The place given is the added atom's, and the trap may lie several Å from it.", "HSE06": 1.31, "HISS": 1.85, "TASK": 0.26, "r²SCAN": 0.41}, {"member": "in charge +1, 3.9 Å into the amorphous HfO₂ from interface 1, amorphous InGaZn₄O₇ under amorphous HfO₂; in charge −1, 5.2 Å into the amorphous HfO₂ from interface 1, amorphous InGaZn₄O₇ under amorphous HfO₂ (started beside O96)", "note": "In HSE06 these atoms have left their sites in the clean stack, by up to 2.3 Å: in charge +1 and 0, O80. The energies and levels of such a charge include that rearrangement. In HSE06's charge +1 the stack's own anions have bonded to each other (O80–O251), which takes two holes. A level that makes such a bond may be the stack's own, and the search reaches it beside only some defects. In HSE06's charge +1 the added atom has pushed one of the stack's own over 2 Å away. The place given is the added atom's, and the trap may lie several Å from it.", "HSE06": 1.53, "HISS": 2.04, "TASK": 0.63, "r²SCAN": 0.59}], "agreement": {"margin": 0.05, "HISS against HSE06": {"on_each_member's_sign": {"agree": 2, "disagree": 0}, "on_each_pair's_order": {"agree": 1, "disagree": 0}, "mean_difference": 0.525, "mean_absolute_difference_as_percent_of_the_mean_size": 37.0, "mean_absolute_difference_in_changes_between_members_as_percent_of_their_mean_size": 13.6}, "TASK against HSE06": {"on_each_member's_sign": {"agree": 2, "disagree": 0}, "on_each_pair's_order": {"agree": 1, "disagree": 0}, "mean_difference": -0.975, "mean_absolute_difference_as_percent_of_the_mean_size": 68.7, "mean_absolute_difference_in_changes_between_members_as_percent_of_their_mean_size": 68.2}, "r²SCAN against HSE06": {"on_each_member's_sign": {"agree": 2, "disagree": 0}, "on_each_pair's_order": {"agree": 1, "disagree": 0}, "mean_difference": -0.92, "mean_absolute_difference_as_percent_of_the_mean_size": 64.8, "mean_absolute_difference_in_changes_between_members_as_percent_of_their_mean_size": 18.2}}}]}